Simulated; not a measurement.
{"material": "amorphous TiO₂ on monolayer MoTe₂", "family": "amorphous insulators on monolayer channels", "design": {"channel": "MoTe2", "host": "Ti", "guest": null, "share": 0.4, "nitrogen": 0}, "what": "one periodic stack of amorphous TiO₂ and monolayer MoTe₂, with two interfaces", "formula": "Mo12Ti47H8O98Te24", "method": "A stack is periodic, with one perfect trigonal prismatic sheet of 12 formula units between the two faces of a film of the insulator. The film was melted and quenched alone by the learned potential PET-MAD, with every mass set to 25 u, and four hydrogens on each face, which extra anions balance (two H₂O in an oxide). Restraints kept it within 21 Å, the anions apart, and each hydrogen on an anion near its face. That potential, with D3's dispersion, laid the sheet on the film and set the stack's height. Then r²SCAN+rVV10 relaxed its atoms for up to about eight steps at Γ, and r²SCAN at one other k-point lined up the sheet and the film's middle by the potentials at their atoms. The insulator's edges are medians over 6 cells of the glass alone, which PET-MAD quenched and r²SCAN relaxed. They are from PBE0 with 1/ε∞ of exact exchange, in one snapshot of PET-MAD's zero-point and 300 K vibrations. The sheet is cut from the 2H crystal, as r²SCAN+rVV10 relaxes that. Its edges are the free sheet's in HSE06, each moved as spin–orbit coupling moves r²SCAN's. The code is our DFT code, but for the crystal, the spin–orbit shifts and the glass's ε∞, which are VASP's.", "check_against_measurements": {"summary": "This method failed its check, against 20 barriers for holes by photoemission on MoS₂ and WS₂ of one or more layers. A change of insulator was 1.31 eV off (root mean square), where 0.5 was allowed and predicting no change gives 1.28. The values were 1.0 eV off, and the worst, one each of TiO₂ and ZnO, 2.5 eV. Three changes of channel on silica were 0.95 eV off, against 0.57. Six conduction edges by internal photoemission were from 0.4 eV too low to 1.4 eV too high. These figures are from before hydrogen was tethered to the anions in the melt. The channel's gap, which the barrier for electrons subtracts, is unchecked, as are the density, the permittivity and the bonds.", "properties": {}}, "caveats": ["The barriers rest on the dipoles of the film's faces, which the potential and the assumed amount of hydrogen set, and the standard errors leave that out. The potential feels no long-range field, and nothing keeps a film unpolarised. So a stack's barriers are for the film's middle, between faces whose own can differ by 2 eV. An insulator that is grown on a sheet may meet it quite differently, and its screening of the sheet's gap isn't included.", "A stack has a gap if r²SCAN gives it over 0.3 eV at its one k-point. The others are averaged in, and the mean is unsound if they are the majority.", "By our own rule, a cell is partly crystallised if its cations' strongest Bragg peak is over half a perfect crystal's. Glassy ones have 0.15 to 0.4 of it, and some lie between.", "The hybrid's gaps of these glasses can miss those of real films by about 2 eV either way. Silica's is 9.9 eV against a measured 8.9 (Afanas'ev and Stesmans, 2000).", "The quick quench leaves defects in some films, such as molecules of water, or silicon with under four anions."], "this_stack": {"electron_barrier_ev": -0.316, "hole_barrier_ev": 3.604, "r2scan_gap_at_one_k_point_ev": 0.437}, "mean_of_all_stacks": {"electron_barrier_ev": -0.216, "hole_barrier_ev": 3.503, "percent_with_a_gap": 81.25}, "partly_crystallised": false, "strongest_bragg_peak_of_the_cations": 0.262, "closest_pair_across_without_hydrogen": {"atoms": "Te–O", "angstrom": 2.97}, "hydrogens_on_no_anion": 0, "quench_ps": 14.4, "structure_from_learned_potential": {"lattice_angstrom": [[12.271, 0.0, 0.0], [-6.135, 10.627, 0.0], [0.0, 0.0, 24.959]], "sites_fractional": [["Mo", 0.1793, 0.6831, 0.0642], ["Te", 0.8445, 0.351, 0.9926], ["Te", 0.8454, 0.3494, 0.1374], ["Mo", 0.3459, 0.0186, 0.063], ["Te", 0.0114, 0.6824, 0.9941], ["Te", 0.0137, 0.6828, 0.1371], ["Mo", 0.1779, 0.1829, 0.0646], ["Te", 0.8441, 0.8516, 0.995], ["Te", 0.8456, 0.8505, 0.1379], ["Mo", 0.3461, 0.5163, 0.0639], ["Te", 0.0105, 0.1819, 0.9929], ["Te", 0.013, 0.1851, 0.1374], ["Mo", 0.5134, 0.8504, 0.0636], ["Te", 0.1784, 0.5154, 0.9924], ["Te", 0.1785, 0.5149, 0.135], ["Mo", 0.5119, 0.3499, 0.065], ["Te", 0.1763, 0.0154, 0.992], ["Te", 0.18, 0.0171, 0.1363], ["Mo", 0.6781, 0.6836, 0.0662], ["Te", 0.3454, 0.3487, 0.9924], ["Te", 0.3447, 0.3502, 0.1365], ["Mo", 0.8454, 0.0182, 0.0661], ["Te", 0.5136, 0.6829, 0.9923], ["Te", 0.5097, 0.6833, 0.1369], ["Mo", 0.6788, 0.184, 0.0644], ["Te", 0.346, 0.8501, 0.9918], ["Te", 0.3471, 0.8525, 0.1341], ["Mo", 0.8448, 0.5162, 0.0657], ["Te", 0.5131, 0.1853, 0.9915], ["Te", 0.5113, 0.1826, 0.1361], ["Mo", 0.0119, 0.85, 0.0657], ["Te", 0.6782, 0.5174, 0.994], ["Te", 0.6782, 0.5162, 0.1375], ["Mo", 0.0104, 0.3489, 0.0643], ["Te", 0.6804, 0.0177, 0.9921], ["Te", 0.6771, 0.0166, 0.1368], ["O", 0.4799, 0.3885, 0.4787], ["O", 0.8691, 0.4486, 0.7816], ["O", 0.1452, 0.2939, 0.3534], ["Ti", 0.1189, 0.9349, 0.6553], ["O", 0.1271, 0.0064, 0.3973], ["O", 0.6149, 0.2336, 0.6627], ["O", 0.8175, 0.6657, 0.5646], ["Ti", 0.7329, 0.404, 0.3592], ["O", 0.4994, 0.3095, 0.802], ["O", 0.8944, 0.4323, 0.3722], ["Ti", 0.0109, 0.0509, 0.5866], ["O", 0.6093, 0.4387, 0.3861], ["O", 0.6452, 0.4284, 0.5923], ["Ti", 0.7076, 0.3932, 0.8043], ["O", 0.9318, 0.9774, 0.8427], ["O", 0.1286, 0.2656, 0.4549], ["Ti", 0.1671, 0.3486, 0.7351], ["Ti", 0.9163, 0.0814, 0.7927], ["Ti", 0.2838, 0.6233, 0.5262], ["O", 0.1993, 0.6788, 0.6565], ["Ti", 0.7984, 0.5069, 0.5256], ["O", 0.6996, 0.012, 0.6859], ["O", 0.8456, 0.71, 0.8906], ["O", 0.3593, 0.4871, 0.4135], ["O", 0.6053, 0.8663, 0.4213], ["O", 0.3396, 0.6121, 0.7793], ["O", 0.3143, 0.3622, 0.7592], ["Ti", 0.264, 0.7679, 0.3905], ["O", 0.3796, 0.2136, 0.3944], ["O", 0.0444, 0.7815, 0.6254], ["Ti", 0.0816, 0.3428, 0.5036], ["O", 0.2162, 0.7433, 0.7662], ["O", 0.9565, 0.3127, 0.438], ["O", 0.2688, 0.2045, 0.5122], ["O", 0.2829, 0.9373, 0.6603], ["Ti", 0.7841, 0.9229, 0.6773], ["Ti", 0.7195, 0.6139, 0.4058], ["O", 0.9823, 0.38, 0.6399], ["O", 0.4888, 0.9613, 0.6245], ["Ti", 0.5824, 0.7589, 0.552], ["O", 0.7148, 0.8066, 0.5042], ["O", 0.3937, 0.7354, 0.5778], ["O", 0.4478, 0.6748, 0.4918], ["O", 0.4487, 0.1584, 0.5902], ["O", 0.5093, 0.0457, 0.7302], ["Ti", 0.3168, 0.8228, 0.6118], ["O", 0.0519, 0.236, 0.7834], ["Ti", 0.9094, 0.3661, 0.3043], ["Ti", 0.4807, 0.4247, 0.7571], ["Ti", 0.9287, 0.8279, 0.837], ["O", 0.7453, 0.3378, 0.2958], ["O", 0.8252, 0.5916, 0.3581], ["O", 0.6426, 0.2182, 0.7917], ["O", 0.2845, 0.5323, 0.2917], ["O", 0.621, 0.9367, 0.5352], ["Ti", 0.7887, 0.2763, 0.4693], ["O", 0.7248, 0.4457, 0.8732], ["Ti", 0.4617, 0.15, 0.7759], ["O", 0.0765, 0.6747, 0.4088], ["Ti", 0.246, 0.4592, 0.3571], ["Ti", 0.9868, 0.196, 0.3886], ["O", 0.1731, 0.0569, 0.5993], ["Ti", 0.0085, 0.6781, 0.3384], ["Ti", 0.1737, 0.8038, 0.5082], ["O", 0.9501, 0.5556, 0.6759], ["O", 0.8982, 0.0052, 0.731], ["O", 0.1246, 0.5059, 0.3637], ["Ti", 0.5062, 0.7226, 0.7619], ["Ti", 0.0665, 0.5521, 0.6145], ["Ti", 0.5219, 0.4695, 0.615], ["O", 0.4311, 0.7506, 0.7015], ["O", 0.5574, 0.8403, 0.8127], ["O", 0.1669, 0.6823, 0.5595], ["O", 0.7615, 0.0744, 0.7961], ["O", 0.0042, 0.7476, 0.5015], ["O", 0.1271, 0.2576, 0.6733], ["O", 0.6823, 0.4927, 0.7576], ["O", 0.8286, 0.2574, 0.7166], ["O", 0.7233, 0.1151, 0.4687], ["O", 0.2901, 0.9138, 0.5601], ["Ti", 0.7256, 0.9608, 0.4657], ["O", 0.8785, 0.043, 0.4268], ["Ti", 0.1574, 0.5721, 0.2809], ["O", 0.7888, 0.8565, 0.3303], ["O", 0.0703, 0.242, 0.5712], ["Ti", 0.3074, 0.095, 0.5379], ["O", 0.8679, 0.7934, 0.4244], ["Ti", 0.4862, 0.6886, 0.4197], ["O", 0.9885, 0.0662, 0.3359], ["O", 0.5303, 0.4832, 0.6869], ["O", 0.7022, 0.326, 0.5213], ["O", 0.1163, 0.9281, 0.7297], ["O", 0.7247, 0.1732, 0.5933], ["Ti", 0.9021, 0.2372, 0.5984], ["O", 0.7416, 0.5861, 0.4756], ["Ti", 0.9396, 0.4287, 0.7217], ["O", 0.1908, 0.735, 0.323], ["O", 0.323, 0.936, 0.3914], ["O", 0.6724, 0.2838, 0.4166], ["O", 0.0391, 0.4107, 0.2567], ["O", 0.8973, 0.2285, 0.3385], ["O", 0.5489, 0.5914, 0.7794], ["O", 0.2689, 0.4913, 0.6772], ["Ti", 0.5157, 0.2893, 0.4378], ["O", 0.9176, 0.5325, 0.5786], ["O", 0.9555, 0.9447, 0.5315], ["O", 0.8432, 0.7464, 0.7794], ["O", 0.1703, 0.4935, 0.5813], ["O", 0.2244, 0.6881, 0.226], ["O", 0.353, 0.3624, 0.6084], ["Ti", 0.2153, 0.3761, 0.6201], ["Ti", 0.874, 0.7793, 0.5039], ["Ti", 0.8895, 0.6448, 0.6287], ["O", 0.2049, 0.9669, 0.4861], ["O", 0.3957, 0.1671, 0.7131], ["O", 0.0038, 0.8217, 0.3257], ["O", 0.4292, 0.1377, 0.4785], ["O", 0.6735, 0.7844, 0.72], ["Ti", 0.9705, 0.9159, 0.372], ["Ti", 0.0226, 0.5031, 0.4271], ["O", 0.6086, 0.664, 0.3878], ["Ti", 0.648, 0.9945, 0.6047], ["Ti", 0.2865, 0.0488, 0.4212], ["O", 0.0986, 0.4658, 0.74], ["O", 0.2721, 0.7541, 0.4705], ["Ti", 0.316, 0.3577, 0.4714], ["Ti", 0.6194, 0.2623, 0.5933], ["O", 0.9168, 0.3021, 0.532], ["O", 0.7877, 0.6685, 0.6721], ["Ti", 0.4475, 0.0831, 0.6677], ["O", 0.9843, 0.5655, 0.2873], ["Ti", 0.1909, 0.8839, 0.7803], ["Ti", 0.7121, 0.6524, 0.7362], ["O", 0.6648, 0.8456, 0.6157], ["O", 0.8926, 0.4813, 0.4726], ["O", 0.0821, 0.8391, 0.8353], ["O", 0.3297, 0.0163, 0.8086], ["O", 0.2779, 0.441, 0.5194], ["O", 0.9596, 0.9428, 0.6442], ["O", 0.3738, 0.7077, 0.3798], ["O", 0.5486, 0.6079, 0.581], ["Ti", 0.694, 0.1235, 0.7422], ["O", 0.861, 0.0679, 0.6082], ["Ti", 0.2724, 0.6305, 0.7163], ["O", 0.1378, 0.5113, 0.4779], ["H", 0.0676, 0.1178, 0.3178], ["H", 0.7885, 0.9331, 0.3222], ["H", 0.7106, 0.7998, 0.3493], ["H", 0.2467, 0.7684, 0.242], ["H", 0.6336, 0.923, 0.8126], ["H", 0.7579, 0.5356, 0.8785], ["H", 0.9024, 0.7, 0.9143], ["H", 0.232, 0.7132, 0.7996]]}, "structure_after_r2scan": {"lattice_angstrom": [[12.271, 0.0, 0.0], [-6.135, 10.627, 0.0], [0.0, 0.0, 24.959]], "sites_fractional": [["Mo", 0.1738, 0.6941, 0.0611], ["Te", 0.8374, 0.3613, 0.9891], ["Te", 0.8385, 0.3592, 0.1339], ["Mo", 0.3396, 0.0295, 0.0601], ["Te", 0.0059, 0.6933, 0.9916], ["Te", 0.0078, 0.6941, 0.1343], ["Mo", 0.1709, 0.1949, 0.0609], ["Te", 0.8381, 0.863, 0.9914], ["Te", 0.8393, 0.8624, 0.1347], ["Mo", 0.3407, 0.5274, 0.0604], ["Te", 0.0042, 0.1931, 0.9883], ["Te", 0.0063, 0.1958, 0.1342], ["Mo", 0.5059, 0.8604, 0.0608], ["Te", 0.1723, 0.5263, 0.9888], ["Te", 0.1713, 0.5236, 0.1309], ["Mo", 0.5037, 0.3588, 0.0618], ["Te", 0.1699, 0.0268, 0.9891], ["Te", 0.1732, 0.0291, 0.133], ["Mo", 0.6713, 0.6958, 0.0629], ["Te", 0.339, 0.3598, 0.9887], ["Te", 0.3377, 0.3608, 0.1334], ["Mo", 0.8403, 0.03, 0.0623], ["Te", 0.5075, 0.6948, 0.9886], ["Te", 0.5031, 0.6941, 0.1341], ["Mo", 0.6708, 0.195, 0.0613], ["Te", 0.3398, 0.8614, 0.9885], ["Te", 0.3404, 0.864, 0.1315], ["Mo", 0.8388, 0.5267, 0.0627], ["Te", 0.5058, 0.1956, 0.9882], ["Te", 0.5043, 0.1934, 0.1337], ["Mo", 0.0051, 0.8608, 0.0624], ["Te", 0.6707, 0.5281, 0.9919], ["Te", 0.6709, 0.5268, 0.1343], ["Mo", 0.0032, 0.358, 0.0604], ["Te", 0.6733, 0.0287, 0.9895], ["Te", 0.6713, 0.028, 0.1333], ["O", 0.4845, 0.3878, 0.4798], ["O", 0.8686, 0.4452, 0.7817], ["O", 0.143, 0.2892, 0.3544], ["Ti", 0.1178, 0.9301, 0.6563], ["O", 0.1242, 0.0107, 0.4018], ["O", 0.6189, 0.2251, 0.6647], ["O", 0.8192, 0.6603, 0.5649], ["Ti", 0.7369, 0.4011, 0.3603], ["O", 0.5012, 0.3084, 0.8006], ["O", 0.8975, 0.4237, 0.3723], ["Ti", 0.0154, 0.0491, 0.5871], ["O", 0.6127, 0.436, 0.3869], ["O", 0.6454, 0.4238, 0.5969], ["Ti", 0.7059, 0.3917, 0.8039], ["O", 0.9291, 0.9754, 0.8425], ["O", 0.1367, 0.266, 0.4575], ["Ti", 0.166, 0.3453, 0.7377], ["Ti", 0.9141, 0.0787, 0.7938], ["Ti", 0.2876, 0.6212, 0.5259], ["O", 0.1996, 0.6735, 0.6573], ["Ti", 0.8039, 0.5035, 0.5251], ["O", 0.6996, 0.0097, 0.6854], ["O", 0.8401, 0.7056, 0.8881], ["O", 0.3618, 0.4873, 0.4142], ["O", 0.6115, 0.8651, 0.4211], ["O", 0.3408, 0.607, 0.7806], ["O", 0.3156, 0.3624, 0.7607], ["Ti", 0.2662, 0.767, 0.3915], ["O", 0.3787, 0.2143, 0.3969], ["O", 0.044, 0.7758, 0.6264], ["Ti", 0.0865, 0.3422, 0.5051], ["O", 0.2119, 0.7367, 0.7679], ["O", 0.9615, 0.3093, 0.4385], ["O", 0.2759, 0.2055, 0.5143], ["O", 0.2841, 0.9308, 0.6609], ["Ti", 0.785, 0.9216, 0.678], ["Ti", 0.722, 0.6099, 0.4064], ["O", 0.9865, 0.3766, 0.6407], ["O", 0.4896, 0.956, 0.6248], ["Ti", 0.5839, 0.7559, 0.5523], ["O", 0.7174, 0.8022, 0.5048], ["O", 0.3956, 0.7299, 0.5784], ["O", 0.4521, 0.6753, 0.4915], ["O", 0.4523, 0.1557, 0.5921], ["O", 0.5075, 0.0395, 0.7309], ["Ti", 0.3167, 0.8179, 0.6128], ["O", 0.0509, 0.2332, 0.7856], ["Ti", 0.9099, 0.3633, 0.3025], ["Ti", 0.4823, 0.4265, 0.7586], ["Ti", 0.9281, 0.8265, 0.8378], ["O", 0.7457, 0.3379, 0.2964], ["O", 0.8316, 0.5876, 0.361], ["O", 0.6428, 0.2164, 0.7901], ["O", 0.289, 0.5307, 0.2937], ["O", 0.623, 0.9325, 0.5353], ["Ti", 0.7927, 0.2728, 0.4703], ["O", 0.7214, 0.4456, 0.8712], ["Ti", 0.462, 0.1469, 0.7758], ["O", 0.0785, 0.6717, 0.4096], ["Ti", 0.2489, 0.4547, 0.3574], ["Ti", 0.9843, 0.1903, 0.3859], ["O", 0.1754, 0.0527, 0.6003], ["Ti", 0.0147, 0.6799, 0.3392], ["Ti", 0.1761, 0.8011, 0.5091], ["O", 0.9473, 0.5486, 0.6755], ["O", 0.8984, 0.004, 0.7313], ["O", 0.1345, 0.5098, 0.3668], ["Ti", 0.5081, 0.7223, 0.7633], ["Ti", 0.0685, 0.5489, 0.6147], ["Ti", 0.522, 0.4672, 0.6167], ["O", 0.4311, 0.7495, 0.7035], ["O", 0.5551, 0.8394, 0.8139], ["O", 0.1711, 0.6805, 0.5605], ["O", 0.758, 0.0703, 0.7958], ["O", 0.0071, 0.7454, 0.5028], ["O", 0.127, 0.2552, 0.6758], ["O", 0.6837, 0.4926, 0.7565], ["O", 0.8346, 0.2534, 0.7173], ["O", 0.7311, 0.112, 0.4694], ["O", 0.2931, 0.9105, 0.5607], ["Ti", 0.7312, 0.9563, 0.466], ["O", 0.8827, 0.0357, 0.426], ["Ti", 0.1629, 0.5733, 0.2816], ["O", 0.7901, 0.8495, 0.3324], ["O", 0.0743, 0.2394, 0.5724], ["Ti", 0.3111, 0.0934, 0.5394], ["O", 0.8685, 0.7892, 0.426], ["Ti", 0.4901, 0.689, 0.4195], ["O", 0.9879, 0.0612, 0.3336], ["O", 0.531, 0.489, 0.6882], ["O", 0.7066, 0.3234, 0.5236], ["O", 0.1185, 0.9265, 0.7301], ["O", 0.7285, 0.1696, 0.5941], ["Ti", 0.9052, 0.2333, 0.5996], ["O", 0.7438, 0.5823, 0.4763], ["Ti", 0.9399, 0.4248, 0.7229], ["O", 0.1942, 0.7337, 0.324], ["O", 0.316, 0.9339, 0.3938], ["O", 0.6752, 0.2812, 0.4186], ["O", 0.0443, 0.4094, 0.2592], ["O", 0.895, 0.2227, 0.338], ["O", 0.5522, 0.5924, 0.7815], ["O", 0.2693, 0.4902, 0.6784], ["Ti", 0.5176, 0.287, 0.439], ["O", 0.922, 0.5299, 0.5782], ["O", 0.9569, 0.9417, 0.5325], ["O", 0.8467, 0.7485, 0.7783], ["O", 0.1703, 0.4883, 0.581], ["O", 0.232, 0.6853, 0.2273], ["O", 0.3535, 0.36, 0.6103], ["Ti", 0.2157, 0.3744, 0.6229], ["Ti", 0.8745, 0.7751, 0.5047], ["Ti", 0.8885, 0.64, 0.6299], ["O", 0.2058, 0.9658, 0.4886], ["O", 0.3953, 0.1622, 0.7127], ["O", 0.0084, 0.8236, 0.3296], ["O", 0.432, 0.136, 0.4799], ["O", 0.6719, 0.783, 0.7209], ["Ti", 0.9691, 0.9157, 0.3746], ["Ti", 0.0264, 0.4976, 0.4262], ["O", 0.6107, 0.6604, 0.3885], ["Ti", 0.6484, 0.9911, 0.605], ["Ti", 0.283, 0.0492, 0.4235], ["O", 0.0992, 0.4631, 0.7422], ["O", 0.2751, 0.7506, 0.4715], ["Ti", 0.3199, 0.3581, 0.4721], ["Ti", 0.6228, 0.2606, 0.5957], ["O", 0.9204, 0.2985, 0.5328], ["O", 0.7918, 0.6732, 0.6724], ["Ti", 0.4472, 0.0771, 0.6685], ["O", 0.9881, 0.5614, 0.2899], ["Ti", 0.1905, 0.881, 0.7816], ["Ti", 0.7137, 0.6531, 0.7368], ["O", 0.6659, 0.8425, 0.6162], ["O", 0.8941, 0.4767, 0.472], ["O", 0.0829, 0.8396, 0.836], ["O", 0.3305, 0.0141, 0.8084], ["O", 0.2853, 0.4452, 0.5196], ["O", 0.964, 0.9411, 0.6449], ["O", 0.3803, 0.7133, 0.3803], ["O", 0.5505, 0.6043, 0.581], ["Ti", 0.6939, 0.122, 0.742], ["O", 0.8652, 0.065, 0.6097], ["Ti", 0.2732, 0.6283, 0.7195], ["O", 0.138, 0.5089, 0.4794], ["H", 0.0655, 0.1089, 0.3139], ["H", 0.7884, 0.9188, 0.3151], ["H", 0.7095, 0.7953, 0.3501], ["H", 0.2646, 0.7726, 0.2363], ["H", 0.6304, 0.9231, 0.8145], ["H", 0.752, 0.5345, 0.8793], ["H", 0.8939, 0.6986, 0.9153], ["H", 0.2118, 0.6983, 0.802]]}, "definitions": "The barrier for holes is the channel's valence edge less the insulator's, and that for electrons is the insulator's conduction edge less the channel's. By our own rule, the glass's valence edge passes over one filled level for every 20 anions, which in oxides usually puts it 0.2 to 0.7 eV under the highest, and with nitrogen can put it further. Its conduction edge passes over up to as many empty levels that are spread over fewer than ten atoms.", "run_times": ["r²SCAN and HSE06 on the channel in our DFT code, 2 runs (3 to 12 atoms): 17 to 235 s each on 16 vCPUs (AMD EPYC, Intel Xeon).", "melt, quench and vibrations of the glass with PET-MAD, 6 runs (105 atoms): 1,273 to 3,228 s each on 4 vCPUs (AMD EPYC, Intel Xeon).", "r²SCAN relaxation of the glass in our DFT code, 6 runs (105 atoms): 143 to 1,404 s each on 16 vCPUs (AMD EPYC, Intel Xeon).", "levels of the glass in our DFT code, once with HSE06 and twice with dielectric-dependent PBE0, 6 runs (105 atoms): 282 to 732 s each on 16 vCPUs (AMD EPYC).", "melt and quench of the film with PET-MAD, 16 runs (153 atoms): 1,891 to 3,538 s each on 4 vCPUs (AMD EPYC).", "relaxation of the sheet on the film with PET-MAD and D3, 16 runs (189 atoms): 398 to 730 s each on 4 vCPUs (AMD EPYC, Intel Xeon).", "r²SCAN+rVV10 relaxation of the stack in our DFT code, 16 runs (189 atoms): 118 to 312 s each on 16 vCPUs (AMD EPYC, Intel Xeon)."]}